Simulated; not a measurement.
{"formula": "In6WO12", "space_group": "R-3", "property": "barrier to an ion's migration", "of": {"ion": "O", "charge": -2, "mechanism": "interstitial", "path": "the easiest"}, "method": {"name": "a search for hops in the learned potential PET-MAD, which gave no path to be calculated in r²SCAN", "program": "UPET 0.3.1 and ASE 3.30", "known_error": "For insulators' own interstitials we have compared only four barriers with measurements, and plain r²SCAN was 0.2 to 0.4 eV too low for F in three fluorites, and 0.06 for Ag in AgBr."}, "notes": ["The search ran in the learned potential PET-MAD, in a supercell of 57 atoms that repeats every 9.0 Å, with the crystal's lattice held. The interstitial and its saddles were then relaxed again in a cell of 171 atoms (13.1 Å), whose energies are given. The potential has no notion of charge.", "Every barrier, place, length and energy here, but the perfect crystal's, comes from structures that the learned potential relaxed and DFT didn't.", "Within one search, any second potential only recalculates the energies, with no atom moved, and its figures aren't given here.", "The values leave out spin–orbit coupling.", "The remaining notes are on the crystal's structure and ground state.", "The gap in r²SCAN is typically 20 to 30% too narrow, by our tests."], "values": {"barrier_eV": null}, "structure": {"cell": {"a": 9.517, "c": 8.951}, "sites": [["In", "18f", 0.0331, 0.2492, 0.6442], ["W", "3a", 0, 0, 0], ["O", "18f", 0.0167, 0.1766, 0.8813], ["O", "18f", 0.0193, 0.2186, 0.3945]], "relaxed_in": "r²SCAN", "starting_structure": "a measured one from the Crystallography Open Database"}, "ground_state": {"method": "r²SCAN", "program": "dft", "energy_above_hull_meV_per_atom": 7, "magnetic_order": "none"}, "notes_on_the_results": {"notes": ["No barrier is given, since the search in the learned potential found no path through the crystal among the hops of up to 6.3 Å that it screened. It dropped 6 of those, for lying over about 5 eV halfway or for sliding to another resting place. Longer hops, and paths by way of any but the lowest few resting places, weren't tried.", "The interstitial can rest in several forms. Form A is at (0.40, 0.19, 0.18), with 2 In at 2.12 to 2.21 Å and 1 O at 1.45 Å. Form B, which is 0.11 eV higher, is at (0.15, 0.21, 0.06), with 1 W at 1.98 Å, 1 In at 2.15 Å and 1 O at 1.44 Å. Form C, which is 0.27 eV higher, is at (0.55, 0.14, 0.41), with 1 W at 2.03 Å and 1 O at 1.42 Å. Form D, which is 0.33 eV higher, is at (0.42, 0.14, 0.27), with 2 In at 2.15 to 2.23 Å and 1 O at 1.45 Å.", "Energies are counted from the interstitial's lowest form. The interstitial's lowest hop is one from form A to form B, in which 2 atoms move together, by 1.02 and 0.79 Å, with its saddle at 0.13 eV. Of 26 candidate hops, 5 were followed to a saddle, and 4 of those proved to be several hops in a row."]}, "run_times": {"this_property": ["The learned potential PET-MAD, relaxations and nudged elastic bands for an interstitial's hops, then single points of the smaller cell in PET-OMat (58 atoms, at least 5 paths, minima and saddles relaxed again with 172 atoms): 23 min on 16 vCPUs (AMD EPYC)."]}}